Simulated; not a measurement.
{"formula": "Mg3Au2In", "space_group": "Pmc2_1", "property": "orbital make-up of the electronic states", "method": {"name": "r²SCAN, with Löwdin's projections of the states", "program": "our DFT code", "known_error": "In our tests on 61 crystals, our DFT code and VASP agreed within 0.05 eV on a centre and 1 point on a share nine times in ten, but another choice of orbitals often changes a share by 10 to 60% of itself, and typically moves a centre by 0.1 eV, or by 0.3 for an early metal's d and 0.7 for a metal's p."}, "notes": ["Our DFT code projects the states on free atoms' orbitals, made orthogonal by Löwdin's method, and our own script averages over energy, so counts and shares are approximate.", "A shell's centre is the mean energy of the middle 80% of its filled states, over all its element's atoms, and its marks are the means around their 10% and 90% points. Its count includes its share of the bonds, so a formally empty shell has one too.", "Energies are from the Fermi level, and states are counted down to −12 eV, or −17 for In 5s and In 5p. A shell may have gaps between its marks, so its centre is a mean and needn't be a level. Weight in a distant band can pull a mark far out, and the centre too.", "Densities of states are of both spins, and are converged to about 5%, except beside narrow peaks and in dips. Those at the Fermi level are averaged over about 0.1 eV, so beside a steep edge they take in its tail.", "These states are calculated without spin–orbit coupling, which would split Au 5d and In 5p."], "caution": "Some of these results are doubtful; see the notes after them.", "values": {"filled_shells": {"Au 5d": {"electrons_per_atom": 9.8, "centre_eV": -5.23, "lower_mark_eV": -5.8, "upper_mark_eV": -4.5}, "In 5s": {"electrons_per_atom": 1.5, "centre_eV": -5.63, "lower_mark_eV": -8.8, "upper_mark_eV": -1.4}, "In 5p": {"electrons_per_atom": 2.8, "centre_eV": -3.4, "lower_mark_eV": -7.1, "upper_mark_eV": -0.6}}, "states_at_the_fermi_level_per_eV_per_atom": 0.27, "mean_states_per_eV_per_atom_in_ranges_from_the_fermi_level": {"−1.5 to 0 eV": 0.32, "−0.3 to 0 eV": 0.28, "0 to 0.3 eV": 0.28, "0 to 1.5 eV": 0.29}, "shares_at_the_fermi_level_percent": {"In 5p": 26, "In 5s": 7, "Au 5d": 5, "the rest": 61}, "states_at_the_fermi_level_per_eV_per_atom_of_its_element": {"Au 5d": 0.045, "In 5s": 0.12, "In 5p": 0.43}}, "structure": {"cell": {"a": 4.413, "b": 8.593, "c": 6.196}, "sites": [["Mg", "2a", 0, 0.0539, 0], ["Mg", "2a", 0, 0.304, 0.3819], ["Mg", "2b", 0.5, 0.1938, 0.709], ["Au", "2a", 0, 0.3688, 0.8103], ["Au", "2b", 0.5, 0.1169, 0.2805], ["In", "2b", 0.5, 0.4333, 0.1018]], "relaxed_in": "r²SCAN", "starting_structure": "a calculated one from the Alexandria database"}, "ground_state": {"method": "r²SCAN", "program": "our DFT code", "energy_above_hull_meV_per_atom": 32, "magnetic_order": "none"}, "notes_on_the_results": {"notes": ["Within 1.5 eV of the Fermi level the density of states, per eV and atom and averaged over about 0.1 eV, is highest (0.35) at −0.35 eV. Within 1.5 eV of the Fermi level it is lowest (0.26) at −0.10 eV.", "The rest of the states lies in shells that aren't named, such as most elements' outer s, or in no orbital, as between the atoms. At the Fermi level it is so large that the named shells are a poor description. Most metals' empty p shells aren't projected on, so their neighbours' counts and shares take in part of that weight."]}, "run_times": {"this_property": ["Our DFT code, r²SCAN single point with density of states (12 atoms, 192 k-points, 1,320-point k-mesh for the density of states): 54 s on 16 vCPUs (AMD EPYC)."]}}